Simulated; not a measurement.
{"formula": "Ti4Pd5Ag", "space_group": "P4/mmm", "property": "electric field gradients and quadrupole couplings", "method": {"name": "r²SCAN", "program": "our DFT code", "known_error": "In our tests on 74 crystals, none a known magnet or with a U, 83 quadrupole couplings lay typically 10% from the measured ones, but small ones can be far off, and in four salts with nearly degenerate d orbitals Fe's Mössbauer splittings were mostly 1.6 to 3 times too large."}, "notes": ["The gradients are for atoms at rest. Vzz is the tensor's principal value of largest size. A coupling is the size of eQVzz/h, for the isotope's tabulated quadrupole moment Q (Stone, IAEA, INDC(NDS)-0833, 2021). A site's number counts its element's sites in the structure's order.", "The gradients are those of the magnetic state, whose order, uneven filling of the orbitals or slight distortion can give a site a gradient or an asymmetry that the structure's symmetry forbids. Where it makes a site's atoms differ, the largest is given. An NQR line leaves out the hyperfine field of that order, which would split it.", "The remaining notes are on the crystal's structure and ground state.", "r²SCAN can give a metal moments that are too large, or that the real one lacks, and can choose the wrong order."], "caution": "Some of these results are doubtful; see the notes after them.", "structure": {"cell": {"a": 2.854, "c": 19.152}, "sites": [["Ti", "2g", 0, 0, 0.0997], ["Ti", "2g", 0, 0, 0.2994], ["Pd", "1c", 0.5, 0.5, 0], ["Pd", "2h", 0.5, 0.5, 0.1993], ["Pd", "2h", 0.5, 0.5, 0.3925], ["Ag", "1b", 0, 0, 0.5]], "relaxed_in": "r²SCAN", "starting_structure": "a calculated one from the Alexandria database"}, "values": {"sites": {"Ti1": {"Vzz_1e21_V_per_m2": 0.61, "asymmetry": 0.0, "Vzz_axis": "along c", "isotope": "49Ti", "quadrupole_coupling_size_MHz": 3.65, "highest_NQR_line_MHz": 0.782}, "Ti2": {"Vzz_1e21_V_per_m2": 0.31, "asymmetry": 0.0, "Vzz_axis": "along c", "isotope": "49Ti", "quadrupole_coupling_size_MHz": 1.88, "highest_NQR_line_MHz": 0.402}, "Pd1": {"Vzz_1e21_V_per_m2": null}, "Pd2": {"Vzz_1e21_V_per_m2": -0.39, "asymmetry": 0.0, "isotope": "105Pd", "quadrupole_coupling_size_MHz": 6.28, "highest_NQR_line_MHz": 1.88}, "Pd3": {"Vzz_1e21_V_per_m2": 2.62, "asymmetry": 0.0, "isotope": "105Pd", "quadrupole_coupling_size_MHz": 41.7, "highest_NQR_line_MHz": 12.5}, "Ag": {"Vzz_1e21_V_per_m2": -0.65, "asymmetry": 0.0}}}, "ground_state": {"method": "r²SCAN", "program": "our DFT code", "energy_above_hull_meV_per_atom": 47, "magnetic_order": "antiferromagnetic", "kind_of_order_is_decided_in_this_method": false}, "notes_on_the_results": {"notes": ["In 10²¹ V/m², Vzz comes out as +0.28 (asymmetry 0.00) at Pd1. That isn't given as a value, since it changes much with the k-points.", "At Ti1, a coarser mesh of k-points changes the gradient by 9%.", "At Ti2, a coarser mesh of k-points changes the gradient by 12%.", "The gradient at Pd2 and Pd3 is what is left of large parts that cancel. In our repeats of gradients over 0.3 × 10²¹ V/m² that passed our other checks, our DFT code's and VASP's sizes differed by over a quarter at 3 of 36 sites of Pd and 12 of 55 of Pt.", "At Pd2, Pd3 and Ag, a coarser mesh of k-points may change the gradient by up to a quarter, or by 0.04 × 10²¹ V/m² where it is small.", "The remaining notes are on the crystal's structure and ground state.", "The magnetic order is undecided, since the lowest states are too close to rank with confidence."]}, "run_times": {"this_property": ["Our DFT code, r²SCAN single point with electric field gradients, 2 runs (20 atoms, spin-polarised): 34 s (288 k-points) and 81 s (648 k-points) on 16 vCPUs (AMD EPYC)."]}}